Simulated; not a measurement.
{"formula": "ZrVCo", "space_group": "Imma", "property": "Bader charges", "method": {"name": "r²SCAN, with Bader's analysis of the density", "program": "our DFT code", "known_error": "In our tests on over 100 crystals, our DFT code's and VASP's mean charges of an element differed by 0.01 e in the median, and by about 0.3 e at most, in perchlorates, where our DFT code's match a calculation with all the electrons."}, "notes": ["A Bader charge is not an oxidation state: in a salt it's usually smaller, and in an alloy it also counts how the atoms share the space.", "Our own script averages the atoms' charges, and gives any maximum of the density on a bond between two like atoms of a non-metal or metalloid to those atoms.", "Electrons between the atoms, as in an electride, count as an atom's unless the density has a maximum there.", "The remaining notes are on the crystal's structure and ground state.", "r²SCAN puts the magnetic metals Cr, Fe and Co too low in energy beside many of their compounds, so one that has been made can seem unstable, most of all where that element is among its competing phases."], "caution": "The crystal's structure or ground state is in some doubt; see the notes after the results.", "structure": {"cell": {"a": 4.893, "b": 5.199, "c": 7.044}, "sites": [["Zr", "4e", 0, 0.25, 0.6256], ["V", "4c", 0.25, 0.25, 0.25], ["Co", "4a", 0, 0, 0]], "relaxed_in": "r²SCAN", "starting_structure": "a calculated one from the Alexandria database"}, "values": {"mean_charges_e": {"Zr": 1.28, "V": 0.14, "Co": -1.42}, "mean_basin_volumes_Å3": {"Zr": 14.5, "V": 13.3, "Co": 17.0}}, "ground_state": {"method": "r²SCAN", "program": "our DFT code", "energy_above_hull_meV_per_atom": 53, "magnetic_order": "antiferromagnetic", "kind_of_order_is_decided_in_this_method": false}, "notes_on_the_results": {"notes": ["The remaining notes are on the crystal's structure and ground state.", "The magnetic order is undecided, since the lowest states are too close to rank with confidence. DFT often gives a metal weak moments that the real one lacks, so this one's may not be real."]}, "run_times": {"this_property": ["Our DFT code, r²SCAN single point with Bader charges (6 atoms, 10×10×10 k-mesh, spin-polarised): 64 s on 16 vCPUs (Intel Xeon)."]}}